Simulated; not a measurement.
{"formula": "Lu2TiO5", "space_group": "Pnma", "property": "phonon spectrum", "method": {"name": "harmonic phonons by finite displacements in r²SCAN", "program": "The DFT code for the forces and phonopy 4.13 for the interpolation, with our own scripts for the force constants and sums", "known_error": "In our tests of r²SCAN on insulators without moments, the highest optical frequency at Γ, without any longitudinal shift, was typically 1.3% from the measured one (91 crystals) and the entropy at 298 K 1.2% (62), with nine in ten within about 6 and 4%, but one soft polar mode was 30% too low."}, "notes": ["The force constants are from frozen waves at 8 distinct wavevectors, on a superlattice that is at least 7 Å across.", "The LO–TO splitting is from Born charges and ε∞ found by perturbation theory with r²SCAN.", "The optical frequencies at Γ are without the shift of the longitudinal modes.", "On a superlattice under 10 Å across the displacements may be off by 5% or more, since it has few of the long waves on which they rest.", "The sums over the modes are given whether or not the crystal survives to each temperature, and leave out anharmonicity and thermal expansion.", "An instability between the calculated wavevectors could be missed, as could a weak one to a uniform strain.", "The Debye temperature is that of a Debye spectrum with the same mean frequency, and can lie far from the usual one, which rests on the sound waves.", "The dispersion's lines are in the reciprocal axes of the conventional cell, and run from Γ up to the wave that doubles the primitive cell. A point with * is interpolated, which is least sure for the lowest branches, and can make a real mode imaginary. At ζ = 0 the longitudinal modes have their shift for that direction. On a superlattice under 10 Å across, a low mode with * can be off by half or more, as one was in our test of HfVGe. Only the lowest and the highest modes are listed, and … stands for the rest.", "Wavevectors q are in the reciprocal axes of the conventional cell.", "The remaining notes are on the crystal's structure and ground state.", "In a wide-gap oxide of Ti, V, Nb, Ta, Mo or W, the gap in r²SCAN is typically 0 to 15% below the measured edge of absorption, by our tests."], "caution": "The crystal's structure or ground state is in some doubt; see the notes after the results.", "values": {"has_imaginary_modes": false, "highest_frequency_cm-1": 889, "optical_frequencies_at_gamma_cm-1": [73, 75, 78, 80, 83, 85, 86, 98, 100, 101, 102, 106, 106, 111, 120, 121, 136, 139, 156, 157, 166, 167, 171, 173, 178, 189, 200, 210, 218, 228, 233, 234, 238, 247, 254, 260, 265, 273, 276, 280, 289, 294, 295, 302, 306, 310, 313, 317, 332, 337, 341, 346, 358, 370, 389, 391, 393, 395, 397, 405, 406, 412, 437, 441, 457, 457, 460, 481, 482, 485, 485, 500, 506, 516, 525, 529, 561, 584, 584, 633, 643, 643, 648, 648, 672, 686, 711, 723, 725, 804, 833, 841, 865], "highest_longitudinal_frequency_at_gamma_cm-1": 889, "frequencies_at_zone_boundary_cm-1": {"q = (0, 0, 1/2)": [41, 41, 52, 52, 78, 78, 87, 87, 88, 88, 97, 97, 98, 98, 105, 105, 114, 114, 130, 130, 145, 145, 162, 162, 167, 167, 176, 176, 192, 192, 223, 223, 229, 229, 238, 238, 253, 253, 262, 262, 271, 271, 286, 286, 295, 295, 302, 302, 327, 327, 327, 327, 346, 346, 362, 362, 377, 377, 379, 379, 395, 395, 409, 409, 429, 429, 461, 461, 464, 464, 466, 466, 494, 494, 516, 516, 526, 526, 548, 548, 611, 611, 646, 646, 646, 646, 678, 678, 714, 714, 732, 732, 813, 813, 861, 861], "q = (1/2, 0, 0)": [45, 45, 48, 48, 78, 78, 82, 82, 90, 90, 92, 92, 95, 95, 108, 108, 117, 117, 129, 129, 143, 143, 166, 166, 170, 170, 173, 173, 202, 202, 206, 206, 235, 235, 244, 244, 262, 262, 263, 263, 274, 274, 290, 290, 297, 297, 305, 305, 316, 316, 316, 316, 346, 346, 362, 362, 372, 372, 392, 392, 393, 393, 408, 408, 439, 439, 453, 453, 460, 460, 482, 482, 496, 496, 512, 512, 520, 520, 541, 541, 584, 584, 643, 643, 648, 648, 677, 677, 693, 693, 723, 723, 826, 826, 880, 880], "q = (1/2, 0, 1/2)": [55, 55, 62, 62, 71, 71, 74, 74, 95, 95, 100, 100, 107, 107, 108, 108, 111, 111, 120, 120, 144, 144, 161, 161, 171, 171, 172, 172, 198, 198, 214, 214, 233, 233, 240, 240, 263, 263, 266, 266, 270, 270, 288, 288, 301, 301, 301, 301, 308, 308, 318, 318, 344, 344, 371, 371, 373, 373, 375, 375, 405, 405, 415, 415, 435, 435, 461, 461, 465, 465, 465, 465, 489, 489, 513, 513, 528, 528, 544, 544, 616, 616, 646, 646, 646, 646, 659, 659, 706, 706, 716, 716, 825, 825, 875, 875], "q = (0, 1/2, 0)": [92, 92, 101, 101, 105, 105, 106, 106, 111, 111, 114, 114, 116, 116, 126, 126, 144, 144, 154, 154, 164, 164, 173, 173, 206, 206, 209, 209, 234, 234, 237, 237, 244, 244, 258, 258, 275, 275, 275, 275, 298, 298, 312, 312, 319, 319, 326, 326, 335, 335, 345, 345, 363, 363, 374, 374, 377, 377, 384, 384, 416, 416, 419, 419, 432, 432, 438, 438, 453, 453, 456, 456, 496, 496, 511, 511, 557, 557, 557, 557, 568, 568, 583, 583, 645, 645, 646, 646, 738, 738, 755, 755, 812, 812, 819, 819], "q = (0, 1/2, 1/2)": [93, 93, 103, 103, 106, 106, 107, 107, 113, 113, 115, 115, 117, 117, 126, 126, 145, 145, 156, 156, 162, 162, 166, 166, 206, 206, 208, 208, 234, 234, 241, 241, 245, 245, 264, 264, 268, 268, 277, 277, 303, 303, 306, 306, 318, 318, 325, 325, 327, 327, 329, 329, 377, 377, 378, 378, 382, 382, 394, 394, 403, 403, 423, 423, 431, 431, 443, 443, 454, 454, 463, 463, 511, 511, 511, 511, 520, 520, 522, 522, 598, 598, 603, 603, 639, 639, 644, 644, 738, 738, 755, 755, 812, 812, 819, 819], "q = (1/2, 1/2, 1/2)": [97, 97, 97, 97, 108, 108, 108, 108, 112, 112, 112, 112, 122, 122, 122, 122, 149, 149, 149, 149, 167, 167, 167, 167, 204, 204, 204, 204, 230, 230, 230, 230, 266, 266, 266, 266, 270, 270, 270, 270, 306, 306, 306, 306, 321, 321, 321, 321, 346, 346, 346, 346, 354, 354, 354, 354, 391, 391, 391, 391, 409, 409, 409, 409, 440, 440, 440, 440, 462, 462, 462, 462, 516, 516, 516, 516, 517, 517, 517, 517, 600, 600, 600, 600, 642, 642, 642, 642, 746, 746, 746, 746, 816, 816, 816, 816], "q = (1/2, 1/2, 0)": [98, 98, 98, 98, 106, 106, 106, 106, 110, 110, 110, 110, 124, 124, 124, 124, 144, 144, 144, 144, 173, 173, 173, 173, 205, 205, 205, 205, 228, 228, 228, 228, 262, 262, 262, 262, 270, 270, 270, 270, 308, 308, 308, 308, 333, 333, 333, 333, 339, 339, 339, 339, 357, 357, 357, 357, 382, 382, 382, 382, 413, 413, 413, 413, 435, 435, 435, 435, 459, 459, 459, 459, 504, 504, 504, 504, 557, 557, 557, 557, 575, 575, 575, 575, 645, 645, 645, 645, 746, 746, 746, 746, 816, 816, 816, 816]}, "dispersion_cm-1": {"(ζ, 0, 0)": {"ζ = 0": [0, 0, 0, 73, 75, 78, 80, 83, 85, 86, 98, 100, 101, 102, 106, 106, 112, "…", 730, 804, 841, 865, 889], "ζ = 1/4*": [23, 25, 44, 65, 67, 78, 80, 85, 85, 88, 94, 96, 96, 106, 107, "…", 727, 812, 836, 871, 887], "ζ = 1/2": [45, 45, 48, 48, 78, 78, 82, 82, 90, 90, 92, 92, 95, 95, 108, 108, 117, 117, 129, 129, 143, 143, 166, 166, 170, 170, 173, 173, 202, 202, "…", 677, 677, 693, 693, 723, 723, 826, 826, 880, 880]}, "(0, ζ, 0)": {"ζ = 0": [0, 0, 0, 73, 75, 78, 80, 83, 85, 86, 98, 99, 101, 102, 106, 106, 111, "…", 748, 804, 833, 841, 865], "ζ = 1/4*": [61, 73, 85, 89, 92, 92, 95, 97, 99, 104, 109, 112, 112, 117, 117, "…", 758, 813, 814, 816, 826], "ζ = 1/2": [92, 92, 101, 101, 105, 105, 106, 106, 111, 111, 114, 114, 116, 116, 126, 126, 144, 144, 154, 154, 164, 164, 173, 173, 206, 206, 209, 209, 234, 234, "…", 646, 646, 738, 738, 755, 755, 812, 812, 819, 819]}, "(0, 0, ζ)": {"ζ = 0": [0, 0, 0, 73, 75, 78, 80, 84, 85, 86, 98, 99, 101, 102, 106, 106, 111, "…", 734, 804, 833, 841, 872], "ζ = 1/4*": [21, 28, 42, 60, 70, 80, 81, 86, 92, 92, 95, 98, 101, 103, 106, "…", 734, 806, 823, 850, 869], "ζ = 1/2": [41, 41, 52, 52, 78, 78, 87, 87, 88, 88, 97, 97, 98, 98, 105, 105, 115, 115, 130, 130, 145, 145, 162, 162, 167, 167, 176, 176, 192, 192, "…", 678, 678, 714, 714, 732, 732, 813, 813, 861, 861]}}, "density_of_states": {"bin_width_cm-1": 50, "percent_of_modes": [1, 8, 13, 5, 9, 10, 10, 8, 8, 5, 7, 3, 4, 2, 3, 1, 4, 1]}, "mean_frequency_cm-1": 353, "mean_frequency_by_element_cm-1": {"Lu": 130, "Ti": 376, "O": 437}, "debye_temperature_of_the_mean_frequency_K": 677, "widest_gap_cm-1": 40, "branch_groups": [{"branches": 92, "range_cm-1": [0, 764], "kinetic_energy_percent": {"O": 61, "Lu": 26, "Ti": 12}}, {"branches": 4, "range_cm-1": [804, 889], "kinetic_energy_percent": {"O": 87, "Ti": 13}}], "zero_point_energy_meV_per_atom": 65.6, "vibrational_free_energy_meV_per_atom": {"50 K": 65, "100 K": 64, "200 K": 54, "298 K": 37, "600 K": -51, "1000 K": -223}, "vibrational_entropy_J_per_K_mol_atoms": {"50 K": 1.4, "100 K": 5.1, "200 K": 13.2, "298 K": 20.1, "600 K": 35.1, "1000 K": 47.2}, "isochoric_heat_capacity_J_per_K_mol_atoms": {"50 K": 3.1, "100 K": 8.1, "200 K": 15.3, "298 K": 19.2, "600 K": 23.1, "1000 K": 24.3}, "isochoric_specific_heat_at_298_K_J_per_g_K": 0.321, "mean_on_site_force_constant_N_per_m": {"Lu": 218, "Ti": 504, "O": 210}, "rms_displacement_along_one_axis_at_298_K_Å": {"Lu": 0.063, "Ti": 0.058, "O": 0.076}, "rms_displacement_along_one_axis_at_0_K_Å": {"Lu": 0.029, "Ti": 0.036, "O": 0.054}, "rms_displacement_by_axis_at_298_K_Å": {"Lu": {"a": 0.066, "b": 0.06, "c": 0.063}, "Ti": {"a": 0.057, "b": 0.058, "c": 0.059}, "O": {"a": 0.078, "b": 0.072, "c": 0.078}}}, "structure": {"cell": {"a": 10.167, "b": 3.612, "c": 11.136}, "sites": [["Lu", "4c", 0.1203, 0.25, 0.2249], ["Lu", "4c", 0.1354, 0.25, 0.556], ["Ti", "4c", 0.1692, 0.25, 0.883], ["O", "4c", 0.2246, 0.25, 0.0458], ["O", "4c", 0.2504, 0.25, 0.7295], ["O", "4c", 0.2635, 0.25, 0.3856], ["O", "4c", 0.4947, 0.25, 0.106], ["O", "4c", 0.4991, 0.25, 0.6523]], "relaxed_in": "r²SCAN", "starting_structure": "a calculated one from the Materials Project"}, "ground_state": {"method": "r²SCAN", "program": "dft", "energy_above_hull_meV_per_atom": 0, "magnetic_order": "none"}, "notes_on_the_results": {"notes": ["The zone's boundary is listed only where a wave doubles the cell. The softest mode there has 75% of its kinetic energy on Lu and 16% on O, and moves the atoms mostly along a.", "The remaining notes are on the crystal's structure and ground state.", "Learned potentials relaxed some other structures of this formula and put them higher, and DFT didn't calculate them, so one may still be lower."]}, "run_times": {"this_property": ["r²SCAN single point (32 atoms, 32 k-points): 33 s on 4 vCPUs (AMD EPYC).", "r²SCAN single point, 128 runs: from 19 s (32 atoms, 32 k-points) to 67 s (64 atoms, 16 k-points) on 16 vCPUs (AMD EPYC), summing to 85 min.", "r²SCAN DFPT permittivity and Born charges with their ground state (32 atoms, 24 k-points, further k-points of its own for the field's response): 38 s on 16 vCPUs (AMD EPYC).", "phonopy, phonon spectrum and thermal properties from given force constants (32 atoms): 9 s on 4 vCPUs (AMD EPYC).", "phonopy, phonon density of states from given force constants (32 atoms): 4 s on 4 vCPUs (AMD EPYC).", "phonopy, phonon dispersion from given force constants (32 atoms): 3 s on 4 vCPUs (AMD EPYC).", "Together these used 23 vCPU-hours."]}}